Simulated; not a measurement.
{"formula": "BiSbF8", "space_group": "P2_1/m", "property": "band gap under pressure", "method": {"name": "r²SCAN+rVV10, from cells of slightly less and more volume with the shape and atoms relaxed, at 0 K", "program": "dft", "known_error": "In our tests of r²SCAN on nine mostly stiff crystals without moments, the gap's dE/d ln V was on average 1.0 eV from the measured one and its dE/dP 7 meV per GPa, though a soft crystal's error per GPa can be many times that."}, "notes": ["Its molecules, chains or layers are only weakly bound to one another, so the modulus, and any slope per GPa, is rough.", "The slopes leave out spin–orbit coupling, which can change them.", "The remaining notes are on the crystal's structure and ground state.", "Without spin–orbit coupling, the gap in r²SCAN+rVV10 of a compound of Pb, Bi or Po can be far wider than the real one, as it is in PbTe and Bi₂Te₃.", "With spin–orbit coupling a gap in r²SCAN+rVV10 is usually too narrow, so it needn't be nearer the real one than the gap without."], "caution": "Some of these results are doubtful; see the notes after them.", "structure": {"cell": {"a": 6.265, "b": 6.631, "c": 7.128, "beta": 105.08}, "sites": [["Bi", "2e", 0.0764, 0.25, 0.4198], ["Sb", "2e", 0.6901, 0.25, 0.8118], ["F", "2e", 0.446, 0.25, 0.9137], ["F", "2e", 0.506, 0.25, 0.5545], ["F", "2e", 0.8831, 0.25, 0.068], ["F", "2e", 0.9546, 0.25, 0.7208], ["F", "4f", 0.1954, 0.5309, 0.6088], ["F", "4f", 0.2868, 0.0341, 0.1986]], "relaxed_in": "r²SCAN+rVV10", "starting_structure": "a guess, made by putting other elements into another crystal's structure, and relaxing or resizing it with learned potentials"}, "values": {"gap_slope_with_pressure_meV_per_GPa": -23.5, "gap_slope_with_log_volume_eV": 0.86, "least_direct_gap_slope_with_log_volume_eV": 0.61, "hydrostatic_bulk_modulus_GPa": 36.4}, "ground_state": {"method": "r²SCAN+rVV10", "program": "dft", "energy_above_hull_meV_per_atom": 0, "band_gap_eV": 4.26, "band_gap_with_spin_orbit_eV": 4.05, "magnetic_order": "none"}, "notes_on_the_results": {"notes": ["With 2% less and more volume (steps of 0.02 in ln V), and the shape and atoms relaxed, the pressure changes by +0.79 and −0.67 GPa, which is a bulk modulus of 36.4 GPa. Each 1% of volume changes a by 0.52%, b by 0.33% and c by 0.17%, and the angles too.", "The r²SCAN+rVV10 gap changes by −16 meV when squeezed and by +19 meV when stretched, so dE/d ln V is 0.86 eV and dE/dP is −23.5 meV per GPa.", "The least direct gap changes by −11 meV when squeezed and by +14 meV when stretched, so its dE/d ln V is 0.61 eV and its dE/dP is −16.8 meV per GPa.", "A slope of under 1 eV in the volume is within the method's error, so even its sign is unsure.", "The remaining notes are on the crystal's structure and ground state.", "The crystal's relaxation began in space group P-1 with 20 atoms in the primitive cell, and ended within 0.03 Å of the higher symmetry of space group P2_1/m.", "An estimate puts this formula's other structure higher. It rests on a stored DFT result in the DFT code's r²SCAN+D4, shifted by a fit to the scale of the DFT code's r²SCAN+rVV10. Only the shift depends on a structure that a learned potential relaxed."]}, "run_times": {"this_property": ["r²SCAN+rVV10 relaxation in a fixed cell, 11 runs (20 atoms, 144 k-points): from 18 s (1 step) to 58 s (6 steps) on 16 vCPUs (AMD EPYC), summing to 6.6 min.", "r²SCAN+rVV10 single point with band energies, 3 runs (20 atoms, 36 k-points, bands at 83 k-points): 10 to 12 s each on 16 vCPUs (AMD EPYC), summing to 33 s.", "Together these used 1.9 vCPU-hours."]}}